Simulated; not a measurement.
{"stack_from_the_bottom_up": "Rh(111) | 4 atomic planes of TiC(001) | Rh(111)", "subject": "The electrical resistance and the adhesion of a thin crystalline layer between two conductors, as at the floor of a via in a chip's wiring.", "series": ["Conductors on both sides of 4 atomic planes of TiC(001) (what changes is the conductor, and with it the match of the lattices)", "Liners between two crystals of Rh(111) (what changes is the liner, which is one sheet, a film of about 1 nm, or a few such films)"], "method": {"structure": "Plane-wave PAW r²SCAN in our DFT code, at 0 K, with a smooth cutoff centred on 450 eV and no spin–orbit coupling. The slab has 230 atoms and 94 Å², with vacuum beyond it and a dipole correction. Its crystals share one plane lattice, at which each bulk was relaxed along the normal. Each lead's outer planes keep that bulk's spacing, and the upper ones move as one block. The rest was relaxed with 10 k-points in the plane and 0.2 eV of Gaussian smearing, without spin.", "search": "The learned potentials PET-MAD-XS and PET-MAD proposed forms, in 360 relaxations and short anneals. Those varied each crystal's translation and twin, and the number of each lead's atoms at its face (by whole formula units), which come from or go to its bulk. 2 of 2 independent searches ended within 0.01 J/m² of PET-MAD's lowest. r²SCAN relaxed 6 forms, and the lowest that kept both leads' crystals whole is given, whose start PET-MAD had put 0.02 J/m² over its own. The faces, their terminations and orientation, and the repeat were chosen, and not searched. The interfaces were kept sharp, so mixing and reaction weren't tried.", "resistance": "Landauer transmission at zero bias between two semi-infinite perfect crystals, from plane-wave PAW DFT in our DFT code, in r²SCAN, PBEsol and LAK (the meta-GGA of Lebeda, Aschebrock and Kümmel), all on one structure. The junction's potential comes from a slab of 380 atoms, with about 15 Å or more of each crystal, k-points that span 38 Å or more, a Gaussian smearing of 0.1 eV and no search for lower electronic states. Each crystal's potential comes from a bulk run of its own. The plane waves fade out smoothly around 450 eV in r²SCAN, 390 eV in PBEsol and 570 eV in LAK. The conductance per area, G, is averaged over the electrons' energies at 300 K, with the atoms at rest, and is summed over 52 inequivalent k-points in r²SCAN, on a fixed mesh of 10×10. With G₁ and G₂ the perfect crystals' ballistic conductances, the specific resistance is 1/G − (1/G₁ + 1/G₂)/2, a formula that takes the arriving electrons' directions to be randomised. 1 fΩ m² is 10⁻¹⁵ Ω m².", "adhesion": "The work of adhesion parts two materials. A bare lead is left with a perfect, pure face, for which any atoms come from or go to its bulk, and a film stays on its other side. The stack has the same layers from both ends, so only its upper side was parted. Each half keeps the stack's plane lattice, and was shaken and relaxed by r²SCAN, with no search for reconstructions. The energies are single points with 20 k-points and 0.15 eV of smearing, extrapolated to none, each with a search for lower electronic states, which tries other magnetic orders in r²SCAN only. PBEsol and RPBE use r²SCAN's structures, scaled evenly to their own mean volume of the two leads."}, "checks_and_errors": {"resistance": "This method missed its lab check. On sharp joins of 27 pairs of elemental metals, the main method differed from the resistances measured in cold, mostly sputtered multilayers by a factor of 1.8 on average, with 16 too high, and several off by over threefold. A magnet counted by a quarter of the sum of its two spins' resistances. Without the 4 pairs that mix most in those samples the mean factor was 1.6. Where two pairs' measurements differ by over 75%, it ordered them rightly 83% of the time. Through a layer of h-BN it was many orders of magnitude under the one measurement, whose transferred sheet may not have been in clean contact. We found no usable measurement for a conducting liner, a residue or a compound's join. As a second code, SIESTA with TBtrans repeated 88 of our smaller junctions in PBEsol, on the same structures and by the same formula. Of those, 53 had a liner or residue, and 81 were drawn at random. It gave no result on 2 more. It hadn't finished 2 more. Our DFT code's whole resistance differed from SIESTA's by a median 1.9%, and by at most 17%.", "adhesion": "Works of adhesion missed our lab check, on 12 similar pairs, nearly all with Cu. Clean cells at 0 K differed from the measurements, most of which were made hot, by 99% of their size on average (10 too high).", "our_tests_of_these_stacks": "In 12 stacks, longer leads with refined k-points moved the resistance by under 4%, but by 9% through graphene. In eight, denser k-points moved the work by under 1%. Relaxing 4 Å more of each lead moved the work by up to 3%, and the resistance by up to 4% in six joins and by 5, 9 and 21% through three crystalline films. In 11 such stacks drawn at random, a search of twice the effort from another seed found a form over 0.01 J/m² lower once, by 0.08 J/m². The match matters more: Mo(001) | TiN(001) | Mo(001) had about three times the resistance and twice the adhesion with Mo[100] along TiN[110], atom for atom, as with their cube axes aligned, at 8:9 cells.", "limits": "The film has no vacancies or grain boundaries, and its atoms are at rest, so it lacks a real film's own resistivity, and its resistance needn't rise with its thickness. A real liner is often amorphous, off its formula or oxidised. A small repeat has no widely spaced misfit dislocations, and fixes the crystals' orientation and strain."}, "layers_in_r²SCAN": {"lower Rh": {"crystal": "fcc", "surface_cells": 15, "principal_strains_in_the_plane_percent": [0.6, -0.7], "strain_along_the_normal_percent": 0.0}, "TiC": {"crystal": "rock salt", "surface_cells": 10, "principal_strains_in_the_plane_percent": [1.4, -1.2], "height_from_its_lowest_atom_to_its_highest_A": 6.99, "mean_and_largest_distance_of_an_atom_from_its_crystal's_site_A": [0.05, 0.25], "least_angle_between_its_closest_rows_of_metal_atoms_and_those_of_the_crystal_below_deg": 4}, "upper Rh": {"crystal": "fcc", "surface_cells": 15, "principal_strains_in_the_plane_percent": [0.6, -0.7], "strain_along_the_normal_percent": 0.0, "least_angle_between_its_closest_rows_of_metal_atoms_and_those_of_the_crystal_below_deg": 4, "orientation": "the lower lead's, turned by 180° about the normal"}, "atoms_added_to_the_lower_and_the_upper_lead's_perfect_face": [0, 0]}, "resistance": {"by_method": {"r²SCAN": {"specific_resistance_fOhm_m2": 3.21, "conductance_per_fOhm_m2": 0.2734, "perfect_crystal's_ballistic_conductance_per_fOhm_m2": 2.23, "percent_of_channels_reflected": 87.7, "change_in_the_resistance_on_every_other_k_point_percent": -0.3}, "PBEsol": {"specific_resistance_fOhm_m2": 2.97, "conductance_per_fOhm_m2": 0.2925, "perfect_crystal's_ballistic_conductance_per_fOhm_m2": 2.21, "percent_of_channels_reflected": 86.8, "change_in_the_resistance_on_every_other_k_point_percent": -0.5}, "LAK": {"specific_resistance_fOhm_m2": 3.33, "conductance_per_fOhm_m2": 0.265, "perfect_crystal's_ballistic_conductance_per_fOhm_m2": 2.24, "percent_of_channels_reflected": 88.2, "change_in_the_resistance_on_every_other_k_point_percent": -1.3}}, "range_across_methods_as_percent_of_their_mean": 11.4, "what_it_adds_to_a_via_of_10_by_10_nm_in_r²SCAN_ohm": 32.1}, "adhesion": {"TiC | upper Rh": {"work_of_adhesion_J_m2": {"r²SCAN": 2.92, "PBEsol": 3.29, "RPBE": 2.32}, "work_functions_of_the_parted_faces_in_r²SCAN_eV": {"lower half": 4.52, "upper half": 5.14}}}, "with_copper_for_comparison": {"Cu(111) | 4 atomic planes of TiC(001) | Cu(111)": {"specific_resistance_fOhm_m2": {"r²SCAN": 8.37, "PBEsol": 7.67, "LAK": 8.62}, "work_of_adhesion_J_m2": {"r²SCAN": 1.99, "PBEsol": 2.17, "RPBE": 1.5}}}, "bonds_and_charges_in_r²SCAN": {"lower Rh | TiC": {"spacing_of_the_two_first_layers_A": 2.15, "their_ranges_of_heights_A": [0.45, 0.37], "pairs_of_the_two_materials": {"Rh-C": {"shortest_A": 2.08, "within_2.62_A": {"per_nm2": 13.9, "mean_A": 2.22}}, "Rh-Ti": {"shortest_A": 2.49, "within_3.44_A": {"per_nm2": 39.5, "mean_A": 2.89}}}, "atoms_at_the_interface": {"lower Rh": {"Rh": {"atoms": 15, "mean_bader_charge_e": -0.07, "mean_hirshfeld_moment_muB": -0.01}}, "TiC": {"Ti": {"atoms": 10, "mean_bader_charge_e": 1.72, "mean_hirshfeld_moment_muB": 0.0}, "C": {"atoms": 10, "mean_bader_charge_e": -1.55, "mean_hirshfeld_moment_muB": 0.0}}}}, "TiC | upper Rh": {"spacing_of_the_two_first_layers_A": 2.15, "their_ranges_of_heights_A": [0.38, 0.48], "pairs_of_the_two_materials": {"C-Rh": {"shortest_A": 2.07, "within_2.62_A": {"per_nm2": 12.8, "mean_A": 2.19}}, "Ti-Rh": {"shortest_A": 2.49, "within_3.44_A": {"per_nm2": 37.3, "mean_A": 2.86}}}, "atoms_at_the_interface": {"TiC": {"Ti": {"atoms": 10, "mean_bader_charge_e": 1.72, "mean_hirshfeld_moment_muB": 0.0}, "C": {"atoms": 10, "mean_bader_charge_e": -1.55, "mean_hirshfeld_moment_muB": 0.0}}, "upper Rh": {"Rh": {"atoms": 15, "mean_bader_charge_e": -0.07, "mean_hirshfeld_moment_muB": -0.01}}}}, "the leads' deeper relaxed planes": {"lower Rh": {"Rh": {"atoms": 30, "mean_bader_charge_e": 0.0, "mean_hirshfeld_moment_muB": -0.06}}, "upper Rh": {"Rh": {"atoms": 30, "mean_bader_charge_e": 0.0, "mean_hirshfeld_moment_muB": -0.06}}}, "net_bader_charge_e_per_nm2": {"lower Rh": -1.2, "TiC": 2.5, "upper Rh": -1.2}}, "notes": ["r²SCAN found moments of up to 0.4 μB in the stack, 0.4 μB in the lower half and 0.4 μB in the upper half, counting the slab's far faces. The other methods' single points lost them, so those moments may be an artefact of r²SCAN."], "structure": {"about": "The relaxed slab. Its first 30 atoms and its next 30 are perfect crystal, which the lower and the upper lead continue.", "cell_A": [[9.6854, 0.0, 0.0], [0.2484, 9.6806, 0.0], [0.0, 0.0, 42.0]], "atoms_A": [["Rh", 8.099, 6.005, 8.695], ["Rh", 8.811, 8.587, 8.695], ["Rh", 9.275, 1.488, 8.695], ["Rh", 0.301, 4.069, 8.695], ["Rh", 1.013, 6.651, 8.695], ["Rh", 1.725, 9.232, 8.695], ["Rh", 2.189, 2.133, 8.695], ["Rh", 2.901, 4.714, 8.695], ["Rh", 3.613, 7.296, 8.695], ["Rh", 4.076, 0.197, 8.695], ["Rh", 4.788, 2.778, 8.695], ["Rh", 5.5, 5.36, 8.695], ["Rh", 6.212, 7.941, 8.695], ["Rh", 6.676, 0.842, 8.695], ["Rh", 7.387, 3.424, 8.695], ["Rh", 7.703, 7.507, 6.5], ["Rh", 8.166, 0.407, 6.5], ["Rh", 8.878, 2.989, 6.5], ["Rh", 9.59, 5.57, 6.5], ["Rh", 0.617, 8.152, 6.5], ["Rh", 1.08, 1.053, 6.5], ["Rh", 1.792, 3.634, 6.5], ["Rh", 2.504, 6.216, 6.5], ["Rh", 3.216, 8.797, 6.5], ["Rh", 3.68, 1.698, 6.5], ["Rh", 4.392, 4.28, 6.5], ["Rh", 5.104, 6.861, 6.5], ["Rh", 5.816, 9.443, 6.5], ["Rh", 6.279, 2.344, 6.5], ["Rh", 6.991, 4.925, 6.5], ["Rh", 2.48, 1.575, 32.706], ["Rh", 2.017, 8.674, 32.706], ["Rh", 1.305, 6.092, 32.706], ["Rh", 0.593, 3.511, 32.706], ["Rh", 9.566, 0.929, 32.706], ["Rh", 9.103, 8.029, 32.706], ["Rh", 8.391, 5.447, 32.706], ["Rh", 7.679, 2.866, 32.706], ["Rh", 6.967, 0.284, 32.706], ["Rh", 6.503, 7.383, 32.706], ["Rh", 5.791, 4.802, 32.706], ["Rh", 5.079, 2.22, 32.706], ["Rh", 4.616, 9.319, 32.706], ["Rh", 3.904, 6.738, 32.706], ["Rh", 3.192, 4.156, 32.706], ["Rh", 2.084, 3.076, 34.901], ["Rh", 1.372, 0.495, 34.901], ["Rh", 0.908, 7.594, 34.901], ["Rh", 0.196, 5.012, 34.901], ["Rh", 9.17, 2.431, 34.901], ["Rh", 8.706, 9.53, 34.901], ["Rh", 7.994, 6.948, 34.901], ["Rh", 7.282, 4.367, 34.901], ["Rh", 6.57, 1.785, 34.901], ["Rh", 6.107, 8.885, 34.901], ["Rh", 5.395, 6.303, 34.901], ["Rh", 4.683, 3.722, 34.901], ["Rh", 3.971, 1.14, 34.901], ["Rh", 3.507, 8.239, 34.901], ["Rh", 2.795, 5.658, 34.901], ["Rh", 9.208, 1.604, 15.364], ["Rh", 0.224, 4.136, 15.382], ["Rh", 0.987, 6.615, 15.353], ["Rh", 1.756, 9.126, 15.411], ["Rh", 2.233, 2.048, 15.453], ["Rh", 2.975, 4.694, 15.456], ["Rh", 3.736, 7.321, 15.402], ["Rh", 4.165, 0.252, 15.232], ["Rh", 4.79, 2.831, 15.035], ["Rh", 5.489, 5.383, 15.004], ["Rh", 6.203, 7.944, 15.044], ["Rh", 6.607, 0.854, 15.245], ["Rh", 7.274, 3.471, 15.423], ["Rh", 8.019, 6.092, 15.458], ["Rh", 8.759, 8.704, 15.433], ["Rh", 8.898, 3.036, 13.123], ["Rh", 9.609, 5.592, 13.122], ["Rh", 0.638, 8.162, 13.141], ["Rh", 1.093, 1.055, 13.151], ["Rh", 1.808, 3.636, 13.138], ["Rh", 2.529, 6.224, 13.119], ["Rh", 3.234, 8.812, 13.102], ["Rh", 3.666, 1.711, 13.023], ["Rh", 4.365, 4.302, 12.958], ["Rh", 5.091, 6.876, 12.945], ["Rh", 5.83, 9.441, 12.959], ["Rh", 6.313, 2.344, 13.005], ["Rh", 7.035, 4.939, 13.032], ["Rh", 7.748, 7.539, 13.054], ["Rh", 8.192, 0.459, 13.108], ["Rh", 8.514, 4.507, 10.883], ["Rh", 9.222, 7.09, 10.893], ["Rh", 9.922, 9.669, 10.894], ["Rh", 0.694, 2.565, 10.889], ["Rh", 1.406, 5.148, 10.881], ["Rh", 2.112, 7.732, 10.884], ["Rh", 2.568, 0.628, 10.879], ["Rh", 3.278, 3.207, 10.851], ["Rh", 3.994, 5.791, 10.832], ["Rh", 4.71, 8.378, 10.83], ["Rh", 5.183, 1.278, 10.833], ["Rh", 5.908, 3.857, 10.834], ["Rh", 6.624, 6.443, 10.836], ["Rh", 7.336, 9.028, 10.846], ["Rh", 7.8, 1.925, 10.866], ["Ti", 3.625, 9.306, 17.532], ["Ti", 0.544, 0.619, 17.562], ["Ti", 7.379, 1.609, 17.522], ["Ti", 4.429, 2.543, 17.493], ["Ti", 1.59, 3.528, 17.571], ["Ti", 8.386, 4.492, 17.571], ["Ti", 5.499, 5.469, 17.498], ["Ti", 2.608, 6.422, 17.561], ["Ti", 9.427, 7.382, 17.573], ["Ti", 6.576, 8.381, 17.49], ["C", 2.484, 1.624, 17.473], ["C", 9.316, 2.535, 17.357], ["C", 6.449, 3.524, 17.386], ["C", 3.517, 4.504, 17.46], ["C", 0.661, 5.456, 17.264], ["C", 7.48, 6.408, 17.444], ["C", 4.542, 7.389, 17.391], ["C", 1.7, 8.4, 17.433], ["C", 8.525, 9.286, 17.441], ["C", 5.372, 0.617, 17.201], ["Ti", 2.502, 1.586, 19.631], ["Ti", 9.309, 2.556, 19.641], ["Ti", 6.414, 3.517, 19.609], ["Ti", 3.541, 4.491, 19.626], ["Ti", 0.66, 5.457, 19.671], ["Ti", 7.461, 6.423, 19.623], ["Ti", 4.585, 7.4, 19.62], ["Ti", 1.7, 8.364, 19.64], ["Ti", 8.507, 9.328, 19.618], ["Ti", 5.373, 0.616, 19.634], ["C", 1.572, 3.527, 19.653], ["C", 8.391, 4.491, 19.643], ["C", 5.499, 5.454, 19.604], ["C", 2.615, 6.427, 19.657], ["C", 9.431, 7.39, 19.646], ["C", 6.534, 8.364, 19.599], ["C", 3.674, 9.333, 19.63], ["C", 0.536, 0.62, 19.649], ["C", 7.334, 1.581, 19.619], ["C", 4.467, 2.549, 19.602], ["Ti", 1.584, 3.526, 21.79], ["Ti", 8.376, 4.488, 21.764], ["Ti", 5.497, 5.459, 21.77], ["Ti", 2.625, 6.429, 21.764], ["Ti", 9.427, 7.398, 21.781], ["Ti", 6.548, 8.359, 21.757], ["Ti", 3.661, 9.325, 21.781], ["Ti", 0.536, 0.62, 21.778], ["Ti", 7.339, 1.584, 21.728], ["Ti", 4.455, 2.554, 21.773], ["C", 0.668, 5.463, 21.78], ["C", 7.462, 6.426, 21.751], ["C", 4.574, 7.391, 21.768], ["C", 1.713, 8.362, 21.802], ["C", 8.501, 9.334, 21.759], ["C", 5.385, 0.616, 21.736], ["C", 2.496, 1.589, 21.796], ["C", 9.293, 2.552, 21.763], ["C", 6.425, 3.516, 21.743], ["C", 3.531, 4.495, 21.796], ["Ti", 0.619, 5.434, 23.877], ["Ti", 7.465, 6.429, 23.836], ["Ti", 4.623, 7.418, 23.867], ["Ti", 1.674, 8.346, 23.91], ["Ti", 8.511, 9.34, 23.838], ["Ti", 5.386, 0.619, 23.824], ["Ti", 2.5, 1.582, 23.903], ["Ti", 9.29, 2.551, 23.845], ["Ti", 6.416, 3.513, 23.819], ["Ti", 3.572, 4.505, 23.909], ["C", 9.409, 7.436, 23.952], ["C", 6.549, 8.332, 23.992], ["C", 3.7, 9.334, 23.997], ["C", 0.514, 0.633, 23.966], ["C", 7.336, 1.586, 24.141], ["C", 4.478, 2.536, 23.928], ["C", 1.543, 3.518, 24.024], ["C", 8.373, 4.523, 24.006], ["C", 5.515, 5.417, 23.931], ["C", 2.622, 6.428, 24.196], ["Rh", 3.833, 6.747, 26.16], ["Rh", 3.179, 4.16, 26.36], ["Rh", 2.464, 1.605, 26.396], ["Rh", 2.017, 8.729, 26.363], ["Rh", 1.394, 6.141, 26.165], ["Rh", 0.709, 3.525, 26.003], ["Rh", 9.635, 0.892, 25.964], ["Rh", 9.152, 7.932, 25.968], ["Rh", 8.426, 5.344, 26.014], ["Rh", 7.651, 2.839, 26.047], ["Rh", 6.904, 0.361, 26.035], ["Rh", 6.447, 7.508, 26.006], ["Rh", 5.744, 4.912, 25.942], ["Rh", 4.995, 2.295, 25.918], ["Rh", 4.498, 9.36, 25.973], ["Rh", 3.542, 8.236, 28.392], ["Rh", 2.81, 5.659, 28.443], ["Rh", 2.069, 3.096, 28.458], ["Rh", 1.346, 0.519, 28.444], ["Rh", 0.898, 7.606, 28.381], ["Rh", 0.215, 5.026, 28.307], ["Rh", 9.194, 2.436, 28.289], ["Rh", 8.72, 9.527, 28.272], ["Rh", 8.005, 6.948, 28.252], ["Rh", 7.302, 4.374, 28.261], ["Rh", 6.587, 1.81, 28.279], ["Rh", 6.125, 8.928, 28.272], ["Rh", 5.422, 6.348, 28.284], ["Rh", 4.727, 3.748, 28.34], ["Rh", 4.013, 1.148, 28.361], ["Rh", 2.887, 0.072, 30.565], ["Rh", 2.412, 7.174, 30.569], ["Rh", 1.691, 4.594, 30.573], ["Rh", 0.974, 2.007, 30.57], ["Rh", 0.507, 9.103, 30.551], ["Rh", 9.482, 6.524, 30.525], ["Rh", 8.777, 3.947, 30.519], ["Rh", 8.07, 1.362, 30.522], ["Rh", 7.605, 8.46, 30.512], ["Rh", 6.901, 5.885, 30.505], ["Rh", 6.202, 3.305, 30.506], ["Rh", 5.493, 0.722, 30.515], ["Rh", 5.028, 7.821, 30.532], ["Rh", 4.317, 5.243, 30.552], ["Rh", 3.604, 2.658, 30.563]]}, "run_times": ["r²SCAN relaxation of a bulk crystal, in our DFT code (1 atoms): 4 s on 8 vCPUs (AMD EPYC).", "r²SCAN relaxation of a bulk crystal, in our DFT code (2 atoms): 9 s on 16 vCPUs (Intel Xeon Platinum 8488C).", "r²SCAN relaxation of the bulk crystals on their common plane lattice, in our DFT code (1 atoms): 57 s on 16 vCPUs (AMD EPYC).", "search for the stack's forms with the learned potentials PET-MAD-XS and PET-MAD, 2 runs (230 atoms): 1,141 to 1,216 s each on 16 vCPUs (Intel Xeon).", "r²SCAN relaxation of the stack, in our DFT code, 6 runs (226 to 230 atoms): 43 to 95 s each on one H100.", "r²SCAN single point of a strained bulk crystal, in our DFT code (1 atoms): 109 s on 16 vCPUs (AMD EPYC).", "r²SCAN single point, in our DFT code, 3 runs (75 to 230 atoms): 82 to 320 s each on one H100.", "r²SCAN relaxation of one of the parted halves, in our DFT code (155 atoms): 29 s on one H100.", "PBEsol relaxation of a bulk crystal, in our DFT code (1 atoms): 9 s on 8 vCPUs (AMD EPYC).", "PBEsol single point, in our DFT code, 2 runs (155 to 230 atoms): 35 to 64 s each on one H100.", "RPBE relaxation of a bulk crystal, in our DFT code (1 atoms): 6 s on 8 vCPUs (AMD EPYC).", "RPBE single point, in our DFT code, 2 runs (155 to 230 atoms): 37 to 73 s each on one H100.", "r²SCAN relaxation of one of the parted halves, in our DFT code, 2 runs (75 atoms): 140 to 623 s each on 16 vCPUs (AMD EPYC).", "r²SCAN single point, in our DFT code (75 atoms): 5,258 s on 16 vCPUs (Intel Xeon).", "r²SCAN single point, in our DFT code, in which at least one calculation stopped for want of memory (75 atoms): 629 s on 16 vCPUs (AMD EPYC).", "PBEsol single point, in our DFT code (75 atoms): 505 s on 16 vCPUs (AMD EPYC).", "RPBE single point, in our DFT code (75 atoms): 589 s on 16 vCPUs (Intel Xeon).", "r²SCAN transmission in our DFT code (380 atoms): 218 s on one H100.", "PBEsol transmission in our DFT code (380 atoms): 230 s on one H100.", "LAK transmission in our DFT code (380 atoms): 305 s on one H100."]}